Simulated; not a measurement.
{"formula": "Ba2MgWO6", "space_group": "Fm-3m", "property": "cell", "units": {"volume": "Å³ per atom", "a": "Å"}, "notes": ["The measured volume is a single paper's, mostly at room temperature, and other papers' can differ from it by 1 or 2%.", "A calculated cell leaves out zero-point and thermal expansion, unless its method names them.", "The starting structure is a measured one from the Crystallography Open Database, with 10 atoms in the primitive cell.", "The ground states with a U are in PBE+U (U = 6.2 eV on W).", "A method without structure_from relaxed the crystal itself. Its time sums all of its runs on this crystal, with any search of magnetic orders. A method with structure_from starts from that ground state, whose runs its time leaves out, and so does one with relaxed_again_from, which then relaxes the crystal by its own method. Runs on elements and free atoms, which many crystals share, are mostly left out too. Machines differ, so like runs' times can differ severalfold. K-points are counted before symmetry."], "calculated": {"the local density approximation": [{"method": "LDA", "program": "our DFT code", "values": {"volume": 12.74, "a": 7.987}, "vCPU_hours": 0.022, "longest_run": "Our DFT code, LDA relaxation (10 atoms, 4×4×4 k-mesh, 5 steps): 6 s on 4 vCPUs (AMD EPYC)"}], "GGAs": [{"method": "AM05", "program": "VASP 6.6.1", "values": {"volume": 13.23, "a": 8.09}}, {"method": "BLYP", "program": "our DFT code", "values": {"volume": 14.12, "a": 8.267}, "vCPU_hours": 0.028, "longest_run": "Our DFT code, BLYP relaxation (10 atoms, 4×4×4 k-mesh, 8 steps): 11 s on 4 vCPUs (AMD EPYC)"}, {"method": "PBE", "program": "VASP 6.6.1", "values": {"volume": 13.67, "a": 8.176}}, {"method": "PBE", "program": "our DFT code", "values": {"volume": 13.66, "a": 8.174}, "vCPU_hours": 0.028, "longest_run": "Our DFT code, PBE relaxation (10 atoms, 4×4×4 k-mesh, 5 steps): 10 s on 4 vCPUs (Intel Xeon)"}, {"method": "PBEsol", "program": "our DFT code", "values": {"volume": 13.14, "a": 8.069}, "vCPU_hours": 0.02, "longest_run": "Our DFT code, PBEsol relaxation (10 atoms, 4×4×4 k-mesh, 5 steps): 6 s on 4 vCPUs (AMD EPYC)"}, {"method": "PBEsol", "program": "VASP 6.6.1", "values": {"volume": 13.15, "a": 8.073}}, {"method": "revPBE", "program": "our DFT code", "values": {"volume": 13.98, "a": 8.238}, "vCPU_hours": 0.024, "longest_run": "Our DFT code, revPBE relaxation (10 atoms, 4×4×4 k-mesh, 5 steps): 7 s on 4 vCPUs (AMD EPYC)"}, {"method": "RPBE", "program": "our DFT code", "values": {"volume": 14.09, "a": 8.26}, "vCPU_hours": 0.024, "longest_run": "Our DFT code, RPBE relaxation (10 atoms, 4×4×4 k-mesh, 5 steps): 7 s on 4 vCPUs (AMD EPYC)"}], "GGAs with dispersion forces": [{"method": "BEEF-vdW", "program": "VASP 6.6.1", "values": {"volume": 13.8, "a": 8.203}}, {"method": "optB86b-vdW", "program": "VASP 6.6.1", "values": {"volume": 13.34, "a": 8.111}}, {"method": "optB88-vdW", "program": "VASP 6.6.1", "values": {"volume": 13.47, "a": 8.137}}, {"method": "PBE+D3", "program": "our DFT code", "values": {"volume": 13.35, "a": 8.113}, "vCPU_hours": 0.032, "longest_run": "Our DFT code, PBE+D3 single point (10 atoms, 4×4×4 k-mesh, spin-polarised): 7 s on 4 vCPUs (Intel Xeon)"}, {"method": "rev-vdW-DF2", "program": "VASP 6.6.1", "values": {"volume": 13.37, "a": 8.118}}, {"method": "revPBE+D3", "program": "our DFT code", "values": {"volume": 13.39, "a": 8.121}, "vCPU_hours": 0.026, "longest_run": "Our DFT code, revPBE+D3 relaxation (10 atoms, 4×4×4 k-mesh, 4 steps): 6 s on 4 vCPUs (AMD EPYC)"}, {"method": "rVV10", "program": "VASP 6.6.1", "values": {"volume": 13.72, "a": 8.187}}, {"method": "vdW-DF-cx", "program": "VASP 6.6.1", "values": {"volume": 13.23, "a": 8.089}}, {"method": "vdW-DF2", "program": "VASP 6.6.1", "values": {"volume": 14.3, "a": 8.3}}, {"method": "vdW-DF3-opt2", "program": "VASP 6.6.1", "values": {"volume": 13.31, "a": 8.104}}], "meta-GGAs": [{"method": "LAK", "program": "VASP 6.6.1", "values": {"volume": 13.63, "a": 8.169}}, {"method": "MS2", "program": "VASP 6.6.1", "values": {"volume": 13.23, "a": 8.088}}, {"method": "revTPSS", "program": "VASP 6.6.1", "values": {"volume": 13.33, "a": 8.109}}, {"method": "r²SCAN", "program": "our DFT code", "values": {"volume": 13.35, "a": 8.113}, "vCPU_hours": 0.04, "longest_run": "Our DFT code, r²SCAN single point (10 atoms, 4×4×4 k-mesh, spin-polarised): 9 s on 4 vCPUs (AMD EPYC)"}, {"method": "r²SCAN", "program": "VASP 6.6.1", "values": {"volume": 13.33, "a": 8.109}}, {"method": "r²SCAN", "program": "ABINIT 10.8.3", "values": {"volume": 13.46, "a": 8.136}}, {"method": "r²SCAN+D3", "program": "our DFT code", "values": {"volume": 13.21, "a": 8.085}, "vCPU_hours": 0.04, "longest_run": "Our DFT code, r²SCAN+D3 single point (10 atoms, 4×4×4 k-mesh, spin-polarised): 10 s on 4 vCPUs (AMD EPYC)"}, {"method": "r²SCAN+D4", "program": "our DFT code", "values": {"volume": 13.25, "a": 8.094}, "vCPU_hours": 0.037, "longest_run": "Our DFT code, r²SCAN+D4 single point (10 atoms, 4×4×4 k-mesh, spin-polarised): 9 s on 4 vCPUs (AMD EPYC)"}, {"method": "r²SCAN+rVV10", "program": "our DFT code", "values": {"volume": 13.2, "a": 8.082}, "vCPU_hours": 0.064, "longest_run": "Our DFT code, r²SCAN+rVV10 relaxation (10 atoms, 4×4×4 k-mesh, 5 steps): 16 s on 4 vCPUs (AMD EPYC)"}, {"method": "SCAN", "program": "VASP 6.6.1", "values": {"volume": 13.24, "a": 8.091}}], "functionals with a Hubbard U": [{"method": "PBE+U", "program": "our DFT code", "values": {"volume": 13.68, "a": 8.18}, "vCPU_hours": 0.064, "longest_run": "Our DFT code, PBE+U single point (10 atoms, 4×4×4 k-mesh, spin-polarised): 16 s on 4 vCPUs (Intel Xeon)"}], "hybrid functionals": [{"method": "B3LYP", "program": "our DFT code", "values": {"volume": 13.71, "a": 8.184}, "vCPU_hours": 0.2, "longest_run": "Our DFT code, B3LYP relaxation (10 atoms, 3×3×3 k-mesh, 5 steps): 29 s on 16 vCPUs (AMD EPYC)"}, {"method": "HSE06", "program": "our DFT code", "values": {"volume": 13.28, "a": 8.099}, "vCPU_hours": 0.22, "longest_run": "Our DFT code, HSE06 relaxation (10 atoms, 3×3×3 k-mesh, 4 steps): 21 s on 16 vCPUs (AMD EPYC)"}, {"method": "HSE06", "program": "VASP 6.6.1", "values": {"volume": 13.27, "a": 8.097}}, {"method": "HSE06+D3", "program": "our DFT code", "values": {"volume": 12.89, "a": 8.019}, "vCPU_hours": 0.18, "longest_run": "Our DFT code, r²SCAN+rVV10 relaxation (10 atoms, 4×4×4 k-mesh, 5 steps): 16 s on 4 vCPUs (AMD EPYC)"}, {"method": "HSEsol", "program": "our DFT code", "values": {"volume": 12.95, "a": 8.032}, "vCPU_hours": 0.24, "longest_run": "Our DFT code, HSEsol single point (10 atoms, 4×4×4 k-mesh): 29 s on 16 vCPUs (AMD EPYC)"}, {"method": "PBE0", "program": "our DFT code", "values": {"volume": 13.28, "a": 8.099}, "vCPU_hours": 0.23, "longest_run": "Our DFT code, PBE0 relaxation (10 atoms, 3×3×3 k-mesh, 4 steps): 35 s on 16 vCPUs (AMD EPYC)"}, {"method": "r²SCAN0", "program": "our DFT code", "values": {"volume": 13.14, "a": 8.07}, "vCPU_hours": 0.36, "longest_run": "Our DFT code, r²SCAN0 relaxation (10 atoms, 3×3×3 k-mesh, 4 steps): 66 s on 16 vCPUs (AMD EPYC)"}, {"method": "r²SCANh", "program": "our DFT code", "values": {"volume": 13.26, "a": 8.095}, "vCPU_hours": 0.21, "longest_run": "Our DFT code, r²SCANh relaxation (10 atoms, 3×3×3 k-mesh, 4 steps): 31 s on 16 vCPUs (AMD EPYC)"}]}, "without_a_value": [{"methods": ["r²SCAN-L in VASP"], "why": "Our set-up doesn't run it."}, {"methods": ["OFR2 in VASP"], "why": "Our set-up doesn't run it."}]}